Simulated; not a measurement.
{"formula": "Cs2CaCl3F", "space_group": "Immm", "property": "electric field gradients and quadrupole couplings", "method": {"name": "r²SCAN+rVV10", "program": "dft", "known_error": "In our tests on 74 crystals, 83 quadrupole couplings of various elements lay typically 10% from the measured ones, and within 25% four times in five, though small ones can be far off."}, "notes": ["The gradients are for atoms at rest. Vzz is the tensor's principal value of largest size. A coupling is the size of eQVzz/h, for the isotope's tabulated quadrupole moment Q (Stone, IAEA, INDC(NDS)-0833, 2021). A site's number counts its element's sites in the structure's order.", "The remaining notes are on the crystal's structure and ground state.", "The gap of a halide in r²SCAN+rVV10 is typically 25 to 35% too narrow, by our tests."], "caution": "Some of these results are doubtful; see the notes after them.", "structure": {"cell": {"a": 4.43, "b": 5.454, "c": 17.695}, "sites": [["Cs", "4i", 0, 0, 0.3515], ["Ca", "2a", 0, 0, 0], ["Cl", "2d", 0.5, 0, 0.5], ["Cl", "4i", 0, 0, 0.1567], ["F", "2b", 0, 0.5, 0.5]], "relaxed_in": "r²SCAN+rVV10", "starting_structure": "a calculated one from the Alexandria database"}, "values": {"sites": {"Cs": {"Vzz_1e21_V_per_m2": 3.14, "asymmetry": 0.49, "isotope": "133Cs", "quadrupole_coupling_size_MHz": 0.26, "highest_NQR_line_MHz": 0.054}, "Ca": {"Vzz_1e21_V_per_m2": -4.78, "asymmetry": 0.08, "isotope": "43Ca", "quadrupole_coupling_size_MHz": 4.71, "highest_NQR_line_MHz": 1.01}, "Cl1": {"Vzz_1e21_V_per_m2": 3.12, "asymmetry": 0.49, "Vzz_axis": "along b (towards a neighbouring Ca)", "isotope": "35Cl", "quadrupole_coupling_size_MHz": 6.17, "highest_NQR_line_MHz": 3.2}, "Cl2": {"Vzz_1e21_V_per_m2": 1.8, "asymmetry": 0.97, "isotope": "35Cl", "quadrupole_coupling_size_MHz": 3.55, "highest_NQR_line_MHz": 2.04}, "F": {"Vzz_1e21_V_per_m2": 1.33, "asymmetry": 0.32}}}, "ground_state": {"method": "r²SCAN+rVV10", "program": "dft", "energy_above_hull_meV_per_atom": 42, "magnetic_order": "none"}, "notes_on_the_results": {"notes": ["By Löwdin's projections, Cl1's p orbital along the axis of Vzz holds 1.80 electrons, and the two across it 1.83 each on average; Cl2's p orbital along the axis of Vzz holds 1.82 electrons, and the two across it 1.84 each on average. These counts move charge from anions to cations, so they compare only between sites with like neighbours, and to about 0.03 electron. In our tests an imbalance of under 0.2 electron followed the gradient poorly.", "Where the asymmetry is near 1, Vzz's sign and axis say little."]}, "run_times": {"this_property": ["r²SCAN+rVV10 single point with electric field gradients (7 atoms, 240 k-points): 20 s on 4 vCPUs (Intel Xeon).", "r²SCAN+rVV10 single point (7 atoms, 240 k-points): 24 s on 4 vCPUs (Intel Xeon).", "Together these used 2.9 vCPU-minutes."]}}